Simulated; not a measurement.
{"formula": "Ca2YNi4Ga2", "space_group": "C2/m", "property": "plasma frequency and Fermi velocity", "method": {"name": "r²SCAN", "program": "The DFT code and BoltzTraP2 26.3.1", "known_error": "In our tests on 28 metals, its plasma frequencies missed the measured ones by 13% in the median and were mostly too high, most of all in the magnets Fe and FeSn, at 1.7 and 2.6 times the measured."}, "notes": ["BoltzTraP2 interpolated the bands from 7461 irreducible k-points. The sums over the Fermi surface are at 300 K, without spin–orbit coupling. The plasma frequency is Drude's, unscreened. All electrons are taken to have one mean free path λ, which isn't calculated. Correlations that make electrons heavier are left out."], "values": {"plasma_frequency_eV": 4.13, "rms_fermi_velocity_1e5_m_per_s": 4.35, "resistivity_times_mean_free_path_1e-16_ohm_m2": 13.4, "lowest_plasma_frequency_eV": 3.08, "highest_plasma_frequency_eV": 5.28, "resistivity_times_mean_free_path_along_best_axis_1e-16_ohm_m2": 9.15, "resistivity_times_mean_free_path_along_worst_axis_1e-16_ohm_m2": 21.7}, "structure": {"cell": {"a": 9.862, "b": 4.099, "c": 8.155, "beta": 100.8}, "sites": [["Ca", "4i", 0.3746, 0, 0.6159], ["Y", "2a", 0, 0, 0], ["Ni", "4i", 0.0853, 0, 0.6454], ["Ni", "4i", 0.2631, 0, 0.9165], ["Ga", "4i", 0.3216, 0, 0.2174]], "relaxed_in": "r²SCAN", "starting_structure": "a calculated one from the Open Quantum Materials Database"}, "ground_state": {"method": "r²SCAN", "program": "dft", "energy_above_hull_meV_per_atom": 48, "magnetic_order": "none"}, "notes_on_the_results": {"notes": ["The plasma frequency is 5.28 eV along b, 3.71 at 15° from the normal to the ab plane and 3.08 at 15° from a, with a root mean square of 4.13. On their own k-mesh, these sums have 0.62 states per eV and atom at the Fermi level.", "The resistivity times λ is 9.15 × 10⁻¹⁶ Ω m² along b, 14.5 at 14° from the normal to the ab plane and 21.7 at 14° from a, with a harmonic mean of 13.4."]}, "run_times": {"this_property": ["r²SCAN single point with band energies, 15 runs (9 atoms, 300 k-points): from 11 s (bands at 134 k-points) to 37 s (bands at 1,342 k-points) on 16 vCPUs, summing to 5.6 min.", "BoltzTraP2, band interpolation and Boltzmann transport, 4 runs (9 atoms, 7 bands): from 4 s (134 irreducible k-points) to 38 s (2,684 irreducible k-points) on 4 vCPUs (AMD EPYC), summing to 51 s.", "BoltzTraP2, band interpolation and Boltzmann transport (9 atoms, 7 bands, 7,461 irreducible k-points): 2.6 min on 32 vCPUs (AMD EPYC).", "Together these used 2.9 vCPU-hours."]}}